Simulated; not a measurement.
{"formula": "Ti6AuSn", "space_group": "Pm-3", "property": "relaxed structure and formation energy", "method": {"name": "r²SCAN", "program": "our DFT code", "known_error": "On alloys and other crystals with few anions or none in our tests, it missed measured formation enthalpies by 0.05 eV per atom and volumes by 1.5% on average. Its competing phases and elements may have used one too. Put on one zero, their energies agreed within 0.13 meV per atom in nine of ten, but about one magnetic run in fifty ended in another state."}, "notes": ["A learned potential took the relaxation's first steps, and DFT finished it. No distortion of lower symmetry was looked for, except any that an order of spins or orbitals brings, so the crystal may be unstable against one.", "The values with spin–orbit coupling rest on a further run, with no atom moved and the spins started along c. All the others leave it out. In our tests on six compounds, our DFT code and VASP differed by 0.01 eV per atom on average in the coupling's effect on the formation energy.", "The hull is built from a list of measured and predicted phases of these elements, in the same method. Most of those were relaxed by a learned potential and then loosely by DFT, which in a few left the potential's cell as it was.", "In our tests the cohesive energies of 22 transition metals missed by 0.4 eV per atom on average, and a compound carries its elements' errors in proportion.", "The states at the Fermi level are averaged over about 0.1 eV.", "The formation energy is relative to ω-Ti (lower in r²SCAN than its usual form), fcc Au and grey Sn.", "Our list of phases has no other structure of this formula, so none was compared.", "r²SCAN puts grey tin, the reference for Sn, about 0.1 eV per atom too far below white tin, the metal (against the real difference in Mehl et al., arXiv:2010.07168). So a metal's formation energy can be about 0.1 eV too high for each Sn atom, as our fit to measured intermetallics also finds, with a wide scatter. That changes its energy above the hull only where elemental Sn is a competing phase."], "caution": "Some of these results are doubtful; see the notes after them.", "structure": {"cell": {"a": 5.153}, "sites": [["Ti", "6f", 0.2431, 0, 0.5], ["Au", "1a", 0, 0, 0], ["Sn", "1b", 0.5, 0.5, 0.5]], "relaxed_in": "r²SCAN", "before_relaxation": {"source": "a calculated one from the Open Quantum Materials Database", "space_group": "Pm-3", "cell": {"a": 5.149}, "sites": [["Ti", "6f", 0.2436, 0, 0.5], ["Au", "1a", 0, 0, 0], ["Sn", "1b", 0.5, 0.5, 0.5]]}}, "values": {"formation_energy_eV_per_atom": -0.356, "energy_above_hull_meV_per_atom": 10, "cohesive_energy_eV_per_atom": 4.7, "band_gap_eV": 0.0, "states_at_fermi_level_per_eV_per_atom": 0.61, "unenhanced_sommerfeld_coefficient_mJ_per_K2_per_mol_of_atoms": 1.45, "density_g_per_cm3": 7.31, "volume_Å3_per_atom": 17.11, "magnetic_order": "antiferromagnetic", "kind_of_order_is_decided_in_this_method": true, "net_moment_μB_per_formula_unit": 0.0, "formation_energy_with_spin_orbit_eV_per_atom": -0.374, "band_gap_with_spin_orbit_eV": 0.0, "states_at_fermi_level_with_spin_orbit_per_eV_per_atom": 0.62, "dimensions_of_bonding": 3, "is_polar": false, "nearest_neighbours_Å": {"Ti–Ti": 2.51, "Ti–Au": 2.87, "Ti–Sn": 2.9}, "neighbours": {"Ti": "10 Ti (1 at 2.51, 1 at 2.65 and 8 at 3.16 Å), 2 Au at 2.87 Å and 2 Sn at 2.90 Å", "Au": "12 Ti at 2.87 Å [distorted icosahedron]", "Sn": "12 Ti at 2.90 Å [icosahedron]"}, "lowest_mixture_of_other_formulas": [{"formula": "Ti3Au", "space_group": "Pm-3n", "share_of_atoms": 0.5, "formation_energy_eV_per_atom": -0.387, "structure_is_from": "the Materials Project"}, {"formula": "Ti3Sn", "space_group": "Pm-3n", "share_of_atoms": 0.5, "formation_energy_eV_per_atom": -0.344, "structure_is_by_analogy": true}], "energy_above_that_mixture_meV_per_atom": 10}, "notes_on_the_results": {"notes": ["The relaxed crystal is itself among the listed phases, one from OQMD.", "Only some starts reach its moments, and DFT often gives such a metal moments that the real one lacks, so this one's may not be real.", "In its magnetic order, a distortion strains the crystal by up to 0.2%, which is averaged out in the structure that is given."]}, "run_times": {"relaxation_and_ground_state": ["The learned potential PET-MAD, first guess at the structure, which DFT may not use (8 atoms): 14 s on 4 vCPUs (AMD EPYC).", "Our DFT code, r²SCAN single point, 14 runs (8 atoms): from 5 s (256 k-points, light settings) to 45 s (250 k-points, spin-polarised, light settings) on 4 vCPUs (AMD EPYC), summing to 4.1 min.", "Our DFT code, r²SCAN single point, 4 runs (16 atoms, spin-polarised): from 12 s (5×5×5 k-mesh, light settings) to 49 s (432 k-points) on 16 vCPUs (AMD EPYC), summing to 1.7 min.", "Our DFT code, r²SCAN relaxation, 2 runs (8 atoms, 250 k-points): 12 s (5 steps) and 14 s (4 steps) on 4 vCPUs (AMD EPYC).", "Our DFT code, r²SCAN relaxation (16 atoms, 144 k-points, spin-polarised, 4 steps): 29 s on 16 vCPUs (AMD EPYC).", "Our DFT code, r²SCAN single point with band energies (16 atoms, 432 k-points, bands at 154 k-points, spin-polarised): 59 s on 16 vCPUs (AMD EPYC).", "Our DFT code, r²SCAN single point with density of states (16 atoms, 64 k-points, 512-point k-mesh for the density of states, spin-polarised): 21 s on 16 vCPUs (AMD EPYC).", "Our DFT code, r²SCAN+SOC single point with density of states (16 atoms, 64 k-points, 512-point k-mesh for the density of states): 5.2 min on 16 vCPUs (AMD EPYC).", "Together these used 2.6 vCPU-hours."]}}